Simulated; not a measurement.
{"formula": "Ba2In2O5", "space_group": "I-42m", "property": "band gap under pressure", "method": {"name": "r²SCAN, from cells of slightly less and more volume with the shape and atoms relaxed, at 0 K", "program": "dft", "known_error": "In our tests of r²SCAN on nine mostly stiff crystals without moments, the gap's dE/d ln V was on average 1.0 eV from the measured one and its dE/dP 7 meV per GPa, though a soft crystal's error per GPa can be many times that."}, "notes": ["The remaining notes are on the crystal's structure and ground state.", "The gap of an oxide of Zn, Cd, In or tetravalent Sn in r²SCAN is often half the real one."], "caution": "The crystal's structure or ground state is in some doubt; see the notes after the results.", "structure": {"cell": {"a": 5.813, "c": 9.261}, "sites": [["Ba", "4c", 0, 0.5, 0], ["In", "4e", 0, 0, 0.2228], ["O", "2a", 0, 0, 0], ["O", "8i", 0.2252, 0.2252, 0.3172]], "relaxed_in": "r²SCAN", "starting_structure": "a calculated one from the Alexandria database"}, "values": {"gap_slope_with_pressure_meV_per_GPa": 29.5, "gap_slope_with_log_volume_eV": -2.87, "least_direct_gap_slope_with_log_volume_eV": -1.79, "hydrostatic_bulk_modulus_GPa": 97.3}, "ground_state": {"method": "r²SCAN", "program": "dft", "energy_above_hull_meV_per_atom": 71, "band_gap_eV": 2.03, "magnetic_order": "none"}, "notes_on_the_results": {"notes": ["With 2% less and more volume (steps of 0.02 in ln V), and the shape and atoms relaxed, the pressure changes by +2.03 and −1.86 GPa, which is a bulk modulus of 97.3 GPa. Each 1% of volume changes a by 0.30% and c by 0.41%.", "The r²SCAN gap changes by +56 meV when squeezed and by −59 meV when stretched, so dE/d ln V is −2.87 eV and dE/dP is 29.5 meV per GPa.", "The least direct gap changes by +33 meV when squeezed and by −38 meV when stretched, so its dE/d ln V is −1.79 eV and its dE/dP is 18.3 meV per GPa.", "The remaining notes are on the crystal's structure and ground state.", "Another structure of this formula, one from the Materials Project in space group Ima2, lies 70 meV per atom below the crystal."]}, "run_times": {"this_property": ["r²SCAN relaxation in a fixed cell, 7 runs (9 atoms, 245 k-points): from 12 s (1 step) to 23 s (4 steps) on 4 vCPUs (AMD EPYC), summing to 1.9 min.", "r²SCAN single point with band energies, 3 runs (9 atoms, 75 k-points, bands at 37 k-points): 10 to 12 s each on 4 vCPUs (AMD EPYC), summing to 33 s.", "Together these used 9.9 vCPU-minutes."]}}